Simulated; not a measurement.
{"formula": "BaLaCuTe2S", "space_group": "Cmcm", "property": "infrared spectrum", "method": {"name": "r²SCAN+rVV10, from the harmonic vibrations at Γ and the Born charges, with the response to a field in r²SCAN", "program": "dft", "known_error": "In our tests of r²SCAN on 200 measured infrared and Raman lines of 41 crystals, half of the frequencies were within 1.6% and nine in ten within 7%, soft ones worst, but no intensity was compared with a measurement."}, "notes": ["By symmetry, the optical modes are 5Ag + 4B1g + B2g + 5B3g, seen in Raman spectra alone; 6B1u + 6B2u + 4B3u, seen in infrared spectra alone; and 2Au, seen in neither.", "Only a few kinds of bond are examined in naming a mode's motion, so it may also stretch others.", "The lines are at their harmonic, transverse frequencies, and a negative one is imaginary. Stability away from Γ wasn't calculated. Intensities are areas, averaged over directions and for a mole of the formula as it's written. A relative one has the largest as 100, and is null where symmetry forbids the line. Brackets give the direction of the field that is absorbed. Only the main shares of the kinetic energy are given.", "The values leave out spin–orbit coupling.", "The remaining notes are on the crystal's structure and ground state.", "r²SCAN+rVV10 puts Cu's and Ag's filled d levels too high, so such a compound's gap is typically 0.6 to 1.1 eV too narrow, and can close.", "With spin–orbit coupling a gap in r²SCAN+rVV10 is usually too narrow, so it needn't be nearer the real one than the gap without."], "structure": {"cell": {"a": 4.382, "b": 14.683, "c": 10.999}, "sites": [["Ba", "4c", 0, 0.2811, 0.25], ["La", "4a", 0, 0, 0], ["Cu", "4c", 0, 0.5289, 0.25], ["Te", "8f", 0, 0.3527, 0.5702], ["S", "4c", 0, 0.9428, 0.25]], "relaxed_in": "r²SCAN+rVV10", "starting_structure": "a calculated one from the Open Quantum Materials Database"}, "values": {"infrared_active_lines": 16, "strongest_line_cm-1": null, "as_calculated_for_the_unstable_structure": {"strongest_line_cm-1": 242, "its_intensity_km_per_mol": 466, "total_intensity_km_per_mol": 1466, "highest_polar_longitudinal_frequency_cm-1": 279, "lines": [{"frequency_cm-1": -34, "symmetry": "B3u (∥ a)", "relative_intensity": 4, "raman_active": false, "kinetic_energy": "Cu 89%", "motion": "stretches Cu–S"}, {"frequency_cm-1": -34, "symmetry": "B1g", "relative_intensity": null, "raman_active": true, "kinetic_energy": "Cu 95%", "motion": "stretches Cu–S"}, {"frequency_cm-1": 52, "symmetry": "Au", "relative_intensity": null, "raman_active": false, "kinetic_energy": "Te 62%, La 38%"}, {"frequency_cm-1": 57, "symmetry": "B1u (∥ c)", "relative_intensity": 0, "raman_active": false, "kinetic_energy": "Te 50%, La 37%"}, {"frequency_cm-1": 62, "symmetry": "B1g", "relative_intensity": null, "raman_active": true, "kinetic_energy": "Ba 77%, Te 15%"}, {"frequency_cm-1": 68, "symmetry": "Ag", "relative_intensity": null, "raman_active": true, "kinetic_energy": "Ba 48%, Cu 29%, Te 18%"}, {"frequency_cm-1": 76, "symmetry": "B3g", "relative_intensity": null, "raman_active": true, "kinetic_energy": "Te 64%, Cu 34%"}, {"frequency_cm-1": 78, "symmetry": "B2u (∥ b)", "relative_intensity": 6, "raman_active": false, "kinetic_energy": "Te 47%, Cu 34%"}, {"frequency_cm-1": 79, "symmetry": "B3g", "relative_intensity": null, "raman_active": true, "kinetic_energy": "Ba 82%, Te 18%"}, {"frequency_cm-1": 82, "symmetry": "B3u (∥ a)", "relative_intensity": 2, "raman_active": false, "kinetic_energy": "Ba 69%, La 20%"}, {"frequency_cm-1": 82, "symmetry": "Ag", "relative_intensity": null, "raman_active": true, "kinetic_energy": "Ba 41%, Te 38%, Cu 21%"}, {"frequency_cm-1": 83, "symmetry": "B1u (∥ c)", "relative_intensity": 2, "raman_active": false, "kinetic_energy": "La 54%, Te 23%, Ba 18%"}, {"frequency_cm-1": 89, "symmetry": "B1u (∥ c)", "relative_intensity": 17, "raman_active": false, "kinetic_energy": "Ba 51%, Te 23%"}, {"frequency_cm-1": 95, "symmetry": "B2u (∥ b)", "relative_intensity": 15, "raman_active": false, "kinetic_energy": "Ba 59%, Te 26%"}, {"frequency_cm-1": 99, "symmetry": "B2g", "relative_intensity": null, "raman_active": true, "kinetic_energy": "Te 100%"}, {"frequency_cm-1": 106, "symmetry": "B1g", "relative_intensity": null, "raman_active": true, "kinetic_energy": "Te 84%, Ba 16%"}, {"frequency_cm-1": 117, "symmetry": "B3g", "relative_intensity": null, "raman_active": true, "kinetic_energy": "Te 71%, Ba 15%"}, {"frequency_cm-1": 118, "symmetry": "B2u (∥ b)", "relative_intensity": 3, "raman_active": false, "kinetic_energy": "La 55%, Cu 21%, Te 17%"}, {"frequency_cm-1": 121, "symmetry": "Au", "relative_intensity": null, "raman_active": false, "kinetic_energy": "La 62%, Te 38%"}, {"frequency_cm-1": 123, "symmetry": "B3u (∥ a)", "relative_intensity": 33, "raman_active": false, "kinetic_energy": "La 48%, Te 46%"}, {"frequency_cm-1": 124, "symmetry": "Ag", "relative_intensity": null, "raman_active": true, "kinetic_energy": "Te 87%"}, {"frequency_cm-1": 134, "symmetry": "B1u (∥ c)", "relative_intensity": 17, "raman_active": false, "kinetic_energy": "Cu 47%, Te 30%, La 20%", "motion": "stretches Cu–Te"}, {"frequency_cm-1": 144, "symmetry": "B1g", "relative_intensity": null, "raman_active": true, "kinetic_energy": "S 93%", "motion": "stretches Cu–S"}, {"frequency_cm-1": 146, "symmetry": "Ag", "relative_intensity": null, "raman_active": true, "kinetic_energy": "Te 52%, Cu 46%", "motion": "stretches Cu–Te"}, {"frequency_cm-1": 149, "symmetry": "B3u (∥ a)", "relative_intensity": 59, "raman_active": false, "kinetic_energy": "S 87%", "motion": "stretches Cu–S"}, {"frequency_cm-1": 149, "symmetry": "B3g", "relative_intensity": null, "raman_active": true, "kinetic_energy": "Cu 53%, Te 47%", "motion": "stretches Cu–Te"}, {"frequency_cm-1": 151, "symmetry": "B2u (∥ b)", "relative_intensity": 1, "raman_active": false, "kinetic_energy": "Te 33%, Cu 28%, La 28%", "motion": "stretches Cu–Te"}, {"frequency_cm-1": 155, "symmetry": "B1u (∥ c)", "relative_intensity": 4, "raman_active": false, "kinetic_energy": "La 44%, Te 33%, Cu 23%"}, {"frequency_cm-1": 160, "symmetry": "B2u (∥ b)", "relative_intensity": 26, "raman_active": false, "kinetic_energy": "La 61%, Te 36%"}, {"frequency_cm-1": 196, "symmetry": "Ag", "relative_intensity": null, "raman_active": true, "kinetic_energy": "S 94%"}, {"frequency_cm-1": 198, "symmetry": "B2u (∥ b)", "relative_intensity": 27, "raman_active": false, "kinetic_energy": "S 85%"}, {"frequency_cm-1": 242, "symmetry": "B1u (∥ c)", "relative_intensity": 100, "raman_active": false, "kinetic_energy": "S 89%"}, {"frequency_cm-1": 286, "symmetry": "B3g", "relative_intensity": null, "raman_active": true, "kinetic_energy": "S 99%"}]}}, "ground_state": {"method": "r²SCAN+rVV10", "program": "dft", "energy_above_hull_meV_per_atom": 43, "magnetic_order": "none"}, "notes_on_the_results": {"notes": ["No line or strength counts as a value, since the structure is unstable.", "The Born charges, as means over directions and each element's atoms, are 2.86 for Ba, 3.86 for La, 0.57 for Cu, −2.31 for Te and −2.68 for S. A line's dipole needn't follow from the mean Born charges, since their principal values run from 2.58 to 4.68 for La, from −2.63 to −1.73 for Te and from −3.54 to −2.09 for S.", "An imaginary frequency means that in r²SCAN+rVV10 the crystal would distort along that vibration. Moving the atoms along the vibration at 34i cm⁻¹ would lower the space group to Ama2."]}, "run_times": {"this_property": ["r²SCAN+rVV10 finite-difference Γ-point phonons with their ground state, 2 runs (12 atoms): 1.7 min (80 k-points) and 5.1 min (288 k-points) on 16 vCPUs (AMD EPYC).", "r²SCAN DFPT permittivity and Born charges with their ground state (12 atoms, 80 k-points, further k-points of its own for the field's response): 66 s on 16 vCPUs (AMD EPYC).", "Together these used 2.1 vCPU-hours."]}}